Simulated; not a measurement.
{"formula": "NaAsF4", "space_group": "P2_1/c", "property": "spin–orbit splittings at the band edges", "method": {"name": "r²SCAN with spin–orbit coupling", "program": "dft", "known_error": "In our tests on 11 semiconductors with no atom heavier than tellurium, r²SCAN's split-off energies were typically 5% under the measured ones (in Carrier and Wei, arXiv:cond-mat/0403409), while its gaps are usually too narrow, and its spin splittings have had only one test against measurement (Sakano et al., arXiv:1205.3005)."}, "notes": ["The bands, and so the gap, were made self-consistent with spin–orbit coupling, with no atom moved.", "The crystal has an inversion, which with time reversal keeps every level twofold, so no band's spins are split.", "Coordinates of k are in the reciprocal axes of the conventional cell.", "The remaining notes are on the crystal's structure and ground state.", "The gap of a halide in r²SCAN+rVV10 is typically 25 to 35% too narrow, by our tests."], "caution": "The crystal's structure or ground state is in some doubt; see the notes after the results.", "structure": {"cell": {"a": 7.812, "b": 5.448, "c": 8.255, "beta": 94.13}, "sites": [["Na", "4e", 0.1422, 0.1901, 0.1634], ["As", "4e", 0.3179, 0.6958, 0.3453], ["F", "4e", 0.1194, 0.6365, 0.8386], ["F", "4e", 0.1696, 0.0751, 0.9067], ["F", "4e", 0.2709, 0.569, 0.1491], ["F", "4e", 0.3907, 0.5239, 0.7305]], "relaxed_in": "r²SCAN+rVV10", "starting_structure": "a guess, made by putting other elements into another crystal's structure, and relaxing or resizing it with learned potentials"}, "values": {"r²SCAN_gap_without_the_coupling_eV": 5.66, "r²SCAN_gap_with_the_coupling_eV": 5.65, "valence_top_at": "Γ", "conduction_bottom_at": "near k = (0.5, 0.29, 0)", "valence_spin_splitting_meV": 0, "valence_spin_splitting_coefficient_α_eV_Å": 0, "conduction_spin_splitting_meV": 0, "conduction_spin_splitting_coefficient_α_eV_Å": 0}, "ground_state": {"method": "r²SCAN+rVV10", "program": "dft", "energy_above_hull_meV_per_atom": 0, "magnetic_order": "none"}, "notes_on_the_results": {"notes": ["Without the coupling, neither edge is a threefold level that lies clear of the other bands, so no split-off energy is given.", "The remaining notes are on the crystal's structure and ground state.", "Learned potentials relaxed some other structures of this formula and put them higher, and DFT didn't calculate them, so one may still be lower."]}, "run_times": {"this_property": ["r²SCAN single point (24 atoms, 32 k-points): 14 s on 4 vCPUs (Intel Xeon).", "r²SCAN single point (24 atoms, 120 k-points): 7 s on 16 vCPUs (AMD EPYC).", "r²SCAN single point with band energies (24 atoms, 32 k-points, bands at 85 k-points): 40 s on 16 vCPUs (Intel Xeon).", "r²SCAN single point with band energies (24 atoms, 32 k-points, bands at 14 k-points): 16 s on 4 vCPUs (Intel Xeon).", "r²SCAN+SOC single point with band energies (24 atoms, 32 k-points, with a search for the band edges over many further k-points): 10 s on 16 vCPUs (AMD EPYC).", "Together these used 17 vCPU-minutes."]}}